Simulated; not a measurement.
{"formula": "Zn3P2", "space_group": "P4_2/nmc", "property": "relaxed structure and ground state", "method": {"name": "AM05", "program": "VASP 6.6.1", "in_general": "The crystal is relaxed with density functional theory in VASP, a plane-wave PAW code, using AM05, a GGA functional, with spin. DFT starts from a learned potential's guess (PET-MAD or PET-OMat) where that lies near the starting structure, and from the starting structure too where the guess goes far. A few collinear magnetic orders are tried wherever a moment survives, and the relaxation keeps the starting symmetry unless such an order lowers it. All this is at 0 K, for perfectly ordered crystals, without zero-point energy, spin–orbit coupling, a Hubbard U or long-range dispersion forces. VASP gives the energies, forces and stresses, and our own optimiser moves the atoms and the cell, with the stress corrected for the finite cutoff."}, "structure": {"origin_choice": 2, "cell": {"a": 7.988, "c": 11.228}, "sites": [["Zn", "8g", 0.25, 0.0284, 0.1345], ["Zn", "8g", 0.25, 0.5021, 0.3934], ["Zn", "8g", 0.25, 0.5285, 0.861], ["P", "4c", 0.75, 0.25, 0.0007], ["P", "4d", 0.25, 0.25, 0.4956], ["P", "8f", 0.0021, 0.9979, 0.25]], "relaxed_in": "AM05", "starting_structure": "a measured one from the Crystallography Open Database", "before_relaxation": {"space_group": "P4_2/nmc", "origin_choice": 2, "cell": {"a": 8.078, "c": 11.397}, "sites": [["Zn", "8g", 0.25, 0.0325, 0.1334], ["Zn", "8g", 0.25, 0.5033, 0.3962], ["Zn", "8g", 0.25, 0.5324, 0.8568], ["P", "4c", 0.75, 0.25, 0.0029], ["P", "4d", 0.25, 0.25, 0.4943], ["P", "8f", 0.0043, 0.9957, 0.25]]}}, "values": {"volume_Å3_per_atom": 17.91, "density_g_per_cm3": 4.79, "formation_energy_eV_per_atom": -0.168, "band_gap_eV": 0.26, "least_direct_gap_eV": 0.26, "magnetic_order": "none"}, "measured": ["Measured at an unlisted temperature: a = 8.078 Å and c = 11.397 Å (Zhurnal Strukturnoi Khimii 45, 889, 2004; COD 1539991). The relaxed volume is 3.7% smaller. In the measured cell, the relaxed fractional coordinates put every atom within 0.06 Å of its measured place."], "notes_on_the_results": {"notes": ["Relaxed Zn₃P₂: space group P4_2/nmc, 40 atoms in the primitive cell, 17.91 Å³ per atom, 4.79 g/cm³", "Neighbours: Zn1 has 4 P (1 at 2.36, 2 at 2.38 and 1 at 2.69 Å) and 3 Zn (1 at 2.92 and 2 at 2.99 Å) [ZnP₄ tetrahedron, uneven bonds, angles 103 to 116°]. Zn2 has 4 P (2 at 2.32 and 2 at 2.55 Å) and 5 Zn (1 at 2.92, 2 at 2.99 and 2 at 3.02 Å) [ZnP₄ tetrahedron, uneven bonds, angles 102 to 119°]. Zn3 has 4 P (1 at 2.35, 2 at 2.38 and 1 at 2.69 Å) and 3 Zn (2 at 3.02 and 1 at 3.11 Å) [ZnP₄ tetrahedron, uneven bonds, angles 102 to 116°]. P1 has 6 Zn (2 at 2.32, 2 at 2.35 and 2 at 2.69 Å). P2 has 6 Zn (2 at 2.32, 2 at 2.36 and 2 at 2.69 Å). P3 has 6 Zn (4 at 2.38 and 2 at 2.55 Å).", "Formation energy: −0.168 eV per atom, from hcp Zn (space group P6_3/mmc) and black P (space group Cmce; measured enthalpies usually start from red P or else from white P, which lies higher).", "Magnetism: no moments survive from a start with parallel spins.", "Band gap (AM05): 0.26 eV, direct, at Γ."]}, "run_times": {"this_calculation": ["The learned potential PET-MAD, first guess at the structure, which DFT may not use (40 atoms): 10 s on 4 vCPUs (AMD EPYC).", "VASP, AM05 single point, 3 runs (40 atoms): from 2.0 min (8 k-points, spin-polarised, light settings) to 5.0 min (32 k-points) on 32 vCPUs (AMD EPYC), summing to 11 min.", "The learned potential PET-OMat, finite-difference Hessian to precondition DFT's relaxation (40 atoms): 13 s on 4 vCPUs (Intel Xeon).", "VASP, AM05 relaxation (40 atoms, 18 k-points, 5 steps): 10 min on 32 vCPUs (AMD EPYC).", "VASP, AM05 single point with band energies (40 atoms, 36 k-points, bands at 49 k-points): 13 min on 32 vCPUs (AMD EPYC).", "Together these used 19 vCPU-hours."]}}